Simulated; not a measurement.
{"formula": "Al2SbAs", "space_group": "P-4m2", "property": "large polarons", "method": {"name": "r²SCAN+rVV10, by Fröhlich's model and Feynman's solution of it, from the band masses, the Born charges and the vibrations at Γ, with the response to a field in r²SCAN", "program": "dft", "known_error": "In our tests on six simple semiconductors and halides, the electrons' coupling lay within 20% of the value that follows from measurements in five (listed by Devreese, arXiv:cond-mat/0004497) and was half of it in CuCl (whose measured phonon we took from memory), and holes, edges of d or f bands and compounds of Pb, Bi or Po weren't tested."}, "notes": ["Spin–orbit coupling is left out. Where the edge is made of the p, d or f levels of Sb or As, it can change a mass severalfold, and the other values change with the mass.", "Masses are in electron masses, at the polar phonons' energy from each band edge, and α is the Fröhlich coupling. The model leaves out short-range forces, which can trap a carrier whatever its α.", "The remaining notes are on the crystal's structure and ground state.", "Without spin–orbit coupling, a narrow gap in r²SCAN+rVV10 of a compound of Sb, Te, Hg or Tl can be too wide as well as too narrow.", "With spin–orbit coupling a gap in r²SCAN+rVV10 is usually too narrow, so it needn't be nearer the real one than the gap without."], "caution": "Some of these results are doubtful; see the notes after them.", "structure": {"cell": {"a": 4.177, "c": 5.92}, "sites": [["Al", "2g", 0, 0.5, 0.2692], ["Sb", "1a", 0, 0, 0], ["As", "1c", 0.5, 0.5, 0.5]], "relaxed_in": "r²SCAN+rVV10", "starting_structure": "an ordered model of a disordered alloy, made by putting other elements into a structure from the Materials Project or the Crystallography Open Database and relaxing it with the learned potential PET-OMat"}, "values": {"electron_frohlich_coupling": 0.128, "electron_polaron_binding_meV": 5.8, "electron_polaron_mass_m_e": 0.2, "hole_frohlich_coupling": 0.181, "hole_polaron_binding_meV": 8.2, "hole_polaron_mass_m_e": 0.35, "mean_longitudinal_polar_phonon_meV": 45}, "ground_state": {"method": "r²SCAN+rVV10", "program": "dft", "energy_above_hull_meV_per_atom": 37, "magnetic_order": "none"}, "notes_on_the_results": {"notes": ["ε∞ is 9.36 and ε₀ is 11.1, and 1/ε∞ − 1/ε₀, as a mean over directions, is 0.0164. The longitudinal polar modes that screen most lie at about 45 meV.", "Electrons, at Γ: the conductivity mass is 0.20, and α uses ⟨√m⟩² = 0.20. Summed over the polar modes, α is 0.13, and with a mean phonon of 45 meV the length √(ħ/2mω) is 20.5 Å. The polaron is bound by 5.8 meV, and its mass is 0.20.", "Holes, at Γ: the conductivity mass is 0.34, and α uses ⟨√m⟩² = 0.40, over 2 bands. Summed over the polar modes, α is 0.18, and with a mean phonon of 45 meV the length √(ħ/2mω) is 14.5 Å. The polaron is bound by 8.2 meV, and its mass is 0.35. With the band's anisotropy, the coupling is taken to add to the polaron's mass as α = 0.20 would in a round band. By direction and band, the masses run from about 0.099 to 2.2 or more, so one mass stands for them only roughly.", "With so narrow a calculated gap, ε∞ and a light band's mass can be far off, and the polarons' values with them."]}, "run_times": {"this_property": ["r²SCAN+rVV10 finite-difference Γ-point phonons with their ground state (4 atoms, 216 k-points): 14 s on 16 vCPUs (AMD EPYC).", "r²SCAN DFPT permittivity and Born charges with their ground state (4 atoms, 216 k-points, 1,000-point k-mesh for the density and further k-points of its own for the field's response): 42 s on 4 vCPUs (AMD EPYC).", "r²SCAN+rVV10 single point with band energies, 2 runs (4 atoms, 96 k-points): 5 s (bands at 3 k-points) and 6 s (bands at 49 k-points) on 4 vCPUs (AMD EPYC).", "Together these used 7.3 vCPU-minutes."]}}